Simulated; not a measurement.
{"formula": "HfCrAl4", "space_group": "Pmma", "property": "electric field gradients and quadrupole couplings", "method": {"name": "r²SCAN", "program": "dft", "known_error": "In our tests on 74 crystals, none a known magnet or with a U, 83 quadrupole couplings lay typically 10% from the measured ones, but small ones can be far off, and in four salts with nearly degenerate d orbitals Fe's Mössbauer splittings were mostly 1.6 to 3 times too large."}, "notes": ["The gradients are for atoms at rest. Vzz is the tensor's principal value of largest size. A coupling is the size of eQVzz/h, for the isotope's tabulated quadrupole moment Q (Stone, IAEA, INDC(NDS)-0833, 2021). A site's number counts its element's sites in the structure's order.", "Spin–orbit coupling is left out, which can move the gradients at and beside Hf. In our tests it moved some heavy elements' by next to nothing, and Bi's in Bi₂Se₃ by over half.", "The gradients are those of the magnetic state, whose order, uneven filling of the orbitals or slight distortion can give a site a gradient or an asymmetry that the structure's symmetry forbids. Where it makes a site's atoms differ, the largest is given. An NQR line leaves out the hyperfine field of that order, which would split it.", "The remaining notes are on the crystal's structure and ground state.", "r²SCAN puts the magnetic metals Cr, Fe and Co too low in energy beside many of their compounds, so one that has been made can seem unstable, most of all where that element is among its competing phases.", "r²SCAN can give a metal moments that are too large, or that the real one lacks, and can choose the wrong order."], "caution": "Some of these results are doubtful; see the notes after them.", "values": {"sites": {"Hf": {"Vzz_1e21_V_per_m2": 16.2, "asymmetry": 0.96, "isotope": "177Hf", "quadrupole_coupling_size_MHz": 1323, "highest_NQR_line_MHz": 255}, "Cr": {"Vzz_1e21_V_per_m2": -1.06, "asymmetry": 0.92, "isotope": "53Cr", "quadrupole_coupling_size_MHz": 3.86, "highest_NQR_line_MHz": 2.18}, "Al1": {"Vzz_1e21_V_per_m2": -4.5, "asymmetry": 0.2, "Vzz_axis": "towards a neighbouring Cr", "isotope": "27Al", "quadrupole_coupling_size_MHz": 16.0, "highest_NQR_line_MHz": 4.75}, "Al2": {"Vzz_1e21_V_per_m2": 2.55, "asymmetry": 0.51, "Vzz_axis": "along a", "isotope": "27Al", "quadrupole_coupling_size_MHz": 9.05, "highest_NQR_line_MHz": 2.59}, "Al3": {"Vzz_1e21_V_per_m2": 1.89, "asymmetry": 0.55, "Vzz_axis": "at 83° to its shortest bond (to Cr)", "isotope": "27Al", "quadrupole_coupling_size_MHz": 6.69, "highest_NQR_line_MHz": 1.91}}}, "structure": {"cell": {"a": 7.665, "b": 3.945, "c": 6.575}, "sites": [["Hf", "2e", 0.25, 0, 0.3735], ["Cr", "2e", 0.25, 0, 0.7852], ["Al", "2a", 0, 0, 0], ["Al", "2f", 0.25, 0.5, 0.0459], ["Al", "4j", 0.0591, 0.5, 0.6839]], "relaxed_in": "r²SCAN", "starting_structure": "a guess, made by putting other elements into a known structure and scaling its cell"}, "ground_state": {"method": "r²SCAN", "program": "dft", "energy_above_hull_meV_per_atom": 255, "magnetic_order": "antiferromagnetic"}, "notes_on_the_results": {"notes": ["By Löwdin's projections, Al1's p orbital along the axis of Vzz holds 0.85 electrons, and the two across it 0.69 each on average; Al2's p orbital along the axis of Vzz holds 0.63 electrons, and the two across it 0.79 each on average; Al3's p orbital along the axis of Vzz holds 0.70 electrons, and the two across it 0.79 each on average. These counts move charge from anions to cations, so they compare only between sites with like neighbours, and to about 0.03 electron. In our tests an imbalance of under 0.2 electron followed the gradient poorly.", "At Hf and Cr, a coarser mesh of k-points may change the gradient by up to a quarter, or by 0.04 × 10²¹ V/m² where it is small.", "Where the asymmetry is near 1, Vzz's sign and axis say little."]}, "run_times": {"this_property": ["r²SCAN single point with electric field gradients, 2 runs (24 atoms, spin-polarised): 75 s (240 k-points) and 2.1 min (504 k-points) on 16 vCPUs (AMD EPYC).", "r²SCAN single point (24 atoms, 240 k-points, spin-polarised): 1.7 min on 16 vCPUs (AMD EPYC).", "Together these used 82 vCPU-minutes."]}}